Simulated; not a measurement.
{"formula": "In2Te3", "space_group": "I4_1md", "property": "point defect", "of": {"defect": "O on Te's site", "site": ["Te", "8b", 0, 0.2385, 0.2251]}, "method": {"name": "r²SCAN+rVV10 supercell at one k-point, searched from several starting structures in PBEsol, corrected for its size, and set against HSE06's band edges", "program": "VASP 6.6.1, with our DFT code for the band edges and the permittivity, and pydefect 0.10.1 for the correction"}, "notes": ["Charges from +2 to −2 were calculated, in a supercell of 50 atoms whose images lie 12.4 Å apart. There, at one mean-value k-point, away from Γ, VASP relaxed 17 defect structures with PBEsol, and then, with r²SCAN+rVV10, the best at each charge that the defect held. A relaxation stops, often at its first step in the second functional, once it is predicted to gain under 4 meV more in the first or 8 meV in the second, and that gain is counted. One that runs out of steps may have up to 50 meV left. The size correction (after Kumagai and Oba) uses a static permittivity of 8.1 to 9.8 by axis. Of two sites it is on the one that is lowest at a charge of 0, by 0.66 eV in PBEsol. Its other charges were started only there, and on another site its levels may differ.", "An electron that might trap itself beside it wasn't sought. Only the nearest neighbours are listed, so longer bonds may be left out.", "The remaining notes are on the crystal's structure and ground state.", "The gap in r²SCAN+rVV10 is typically 20 to 30% too narrow, by our tests.", "With spin–orbit coupling a gap in r²SCAN+rVV10 is usually too narrow, so it needn't be nearer the real one than the gap without."], "caution": "Some of these results are doubtful; see the notes after them.", "structure": {"cell": {"a": 8.071, "c": 12.424}, "sites": [["In", "8b", 0, 0.2342, 0], ["Te", "4a", 0, 0, 0.6119], ["Te", "8b", 0, 0.2385, 0.2251]], "relaxed_in": "r²SCAN+rVV10", "starting_structure": "a calculated one from the Alexandria database"}, "values": {"stable_charges": null, "transition_levels": null, "formation_energy_with_fermi_level_at_valence_band_top_eV": null, "formation_energy_with_fermi_level_in_mid_gap_eV": null}, "ground_state": {"method": "r²SCAN+rVV10", "program": "our DFT code", "energy_above_hull_meV_per_atom": 39, "magnetic_order": "none"}, "notes_on_the_results": {"notes": ["The band edges are HSE06's, by our DFT code, 1.9 eV apart. Aligned by the mean electrostatic potential, HSE06's valence-band top lies 0.21 eV below r²SCAN+rVV10's, and its conduction-band bottom 0.22 eV above r²SCAN+rVV10's, whose gap is 1.48 eV with the supercell's settings. These values leave out spin–orbit coupling, which narrows the ground state's gap by 0.21 eV. Unless it is said below, a deep level stays put while those edges move, so its depth changes by that edge's shift.", "The defect's levels aren't settled, since at a charge of +2 and −2 the whole cell rearranged. Started from the same rearrangement, the perfect supercell gains nothing that matters in PBEsol, so the rearrangement is the defect's own, and reaches too far for this cell.", "The study goes on without counting those runs of the defect, so none of the numbers below is settled. That leaves no calculated state at a charge of +2, though one there may be stable. It may lie far lower, so any formation energy below may be far too high, and any charge beyond those that were calculated is a guess. As the Fermi level rises through the gap, the defect's charge goes from 0 to −2. (0/−2) isn't settled: at a charge of −1, no state was found that holds its hole, but with a calculated band mass of 0.67 free-electron masses that would be bound too tightly for a hydrogen-like model. Whatever that state's energy, the charges 0 and −2 cross 1.87 eV above the valence-band top and 0.05 eV below the conduction-band bottom. The charge of 0 may not be stable at all, since the state at a charge of −1 may lie lower.", "At a charge of 0, it has 3 In at 2.12 to 2.18 Å, where Te had 3 In at 2.80 to 2.85 Å, and lies 1.0 Å off the site. At a charge of −2, it has 3 In at 2.03 to 2.41 Å, where Te had 3 In at 2.80 to 2.85 Å, and lies 1.1 Å off the site, and one In atom has moved 1.3 Å towards the defect's site.", "Formation energy, not settled: 0.85 eV with the Fermi level in mid-gap (0.85 eV at the valence-band top and 0.75 eV at the conduction-band bottom), under the conditions of growth that favour the defect most, with chemical potentials, counted from the elements at 0 K, of −2.54 eV for O and −0.05 eV for Te, in equilibrium with solid In₇Te₁₀ from the Materials Project, solid In₂Te₅ (structure by analogy) and solid In₂O₃ from the Materials Project. These energies put the crystal 33 meV per atom above its competing phases of other formulas, so it is taken as level with them, which narrows the chemical potentials' range or fixes them.", "At a charge of +2 and −2 at least one starting structure didn't settle, or rearranged the whole cell, and is left out.", "These further numbers aren't settled. States at a charge of +2 and −2 aren't counted, since the whole cell rearranged. If they are counted, then by r²SCAN+rVV10's own states, at +2, 0 and −2, (0/−2) lies 0.26 eV below the conduction-band bottom, and the uncounted state at a charge of +2 misses being stable by 2.39 eV. With a calculated band mass of 0.67 free-electron masses, a hydrogen-like model would bind the hole at a charge of −1 by roughly 0.43 eV, though it doesn't hold for so tight an orbit.", "The remaining notes are on the crystal's structure and ground state.", "The crystal lies 39 meV per atom above another structure of this formula, one from our own calculations in space group Cc."], "on_the_method": {"known_error": "This sort of defect wasn't checked systematically, but donors' levels deeper than 0.1 eV were 0.4 eV from measured ones on average, and anion vacancies' 0.6 eV; formation energies were 0.5 eV off for Schottky and Frenkel pairs, nearly all in halides, and a like calculation of neutral oxygen vacancies was 0.8 eV off."}}, "run_times": {"this_property": ["Our DFT code, r²SCAN single point, 2 runs (10 atoms): 11 s (3×3×3 k-mesh) and 19 s (5×5×5 k-mesh) on 4 vCPUs (AMD EPYC).", "Our DFT code, r²SCAN single point with band energies, 2 runs (10 atoms, 3×3×3 k-mesh): 14 s (bands at 8 k-points) and 30 s (bands at 37 k-points) on 4 vCPUs (AMD EPYC).", "Our DFT code, HSE06 single point with band energies (10 atoms, 3×3×3 k-mesh, bands at 1 k-point): 50 s on 16 vCPUs (AMD EPYC).", "Our DFT code, r²SCAN single point with band energies (10 atoms, 75 k-points, bands at 4 k-points): 13 s on 4 vCPUs (AMD EPYC).", "Our DFT code, r²SCAN DFPT Γ-point phonons, permittivity and Born charges with their ground state (10 atoms, 75 k-points, further k-points of its own for the field's response): 72 s on 16 vCPUs (AMD EPYC).", "pydefect, finite-size charge corrections, 16 runs: 2 to 5 s each on 4 vCPUs, summing to 50 s.", "Its runs, timed or not, include those on the perfect crystal, and any on an element, but not those behind its hull of competing phases."]}}